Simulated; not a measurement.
{"formula": "Ba3In2Ga2", "space_group": "Immm", "property": "Bader charges", "method": {"name": "r²SCAN, with Bader's analysis of the density", "program": "our DFT code", "known_error": "In our tests on over 100 crystals, our DFT code's and VASP's mean charges of an element differed by 0.01 e in the median, and by about 0.3 e at most, in perchlorates, where our DFT code's match a calculation with all the electrons."}, "notes": ["Sites are numbered by element in the order of the structure's list, and are given only where an element's atoms differ by 0.05 e or more.", "A Bader charge is not an oxidation state: in a salt it's usually smaller, and in an alloy it also counts how the atoms share the space.", "Our own script averages the atoms' charges, and gives any maximum of the density on a bond between two like atoms of a non-metal or metalloid to those atoms.", "Electrons between the atoms, as in an electride, count as an atom's unless the density has a maximum there."], "caution": "The crystal's structure or ground state is in some doubt; see the notes after the results.", "values": {"mean_charges_e": {"Ba": 1.19, "In": -1.06, "Ga": -0.72}, "charges_of_unlike_sites_e": {"Ba1": 1.26, "Ba2": 1.15}, "mean_basin_volumes_Å3": {"Ba": 33.2, "In": 46.1, "Ga": 30.9}}, "structure": {"cell": {"a": 4.761, "b": 4.995, "c": 21.343}, "sites": [["Ba", "2a", 0, 0, 0], ["Ba", "4j", 0.5, 0, 0.1804], ["In", "4j", 0.5, 0, 0.3692], ["Ga", "4i", 0, 0, 0.4407]], "relaxed_in": "r²SCAN", "starting_structure": "a calculated one from the Alexandria database"}, "ground_state": {"method": "r²SCAN", "program": "our DFT code", "energy_above_hull_meV_per_atom": 32, "magnetic_order": "antiferromagnetic"}, "notes_on_the_results": {"notes": ["The remaining notes are on the crystal's structure and ground state.", "Only some starts reach its moments, and DFT often gives such a metal moments that the real one lacks, so this one's may not be real."]}, "run_times": {"this_property": ["Our DFT code, r²SCAN single point with Bader charges (14 atoms, 240 k-points, spin-polarised): 2.0 min on 16 vCPUs (Intel Xeon)."]}}